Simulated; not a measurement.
{"material": "amorphous SiO₂/largely crystalline HfO₂ with an oxide layer of 50% Ag and 50% V", "family": "dipole layers between amorphous silica and largely crystalline hafnia", "design": {"dopant": "Ag", "codopant": "V", "share": 50}, "added_cations_1e14_per_cm2": {"Ag": 3.63, "V": 3.63}, "method": "Learned potentials made this structure. NEP89 quenched the two films, and PET-MAD relaxed them, and then, with every mass set to 25 u, melted the middle of the stack at 5000 K, held it at 3200 K for 4.5 ps, cooled it to 1400 K in 9 ps and then to 100 K, and relaxed it. r²SCAN at 500 eV (PAW, Γ point, dipole correction) then relaxed it for up to 12 steps, towards 0.12 eV/Å. Atoms tagged 0 stayed where the potentials put them, and those tagged 2 moved as one body. The undoped stacks' and crystalline oxides' values were calculated beforehand in the DFT code, with the same PAW files. A threshold shift is the vacuum step of a blank, which is the same stack with a layer of HfO₂, less this stack's.", "check_against_measurements": "This method missed its check: for six elements, differences between mean shifts were 0.32 V off, where 0.25 was allowed and predicting no change gives 0.44. That supports a large change's direction, and not its size. The other quantities are unchecked. No measured shift was compared for Ag. No measured shift was compared for V.", "limits": "There is no silicon channel, gate metal or fixed charge, and the layer was put at the interface by hand. The potentials have no explicit long-range electrostatics. PET-MAD's energies favour large dipoles more than r²SCAN's do, so it probably exaggerates differences between layers. The slab's free faces can set its gap. The melt's height is fixed by an assumed volume for each oxide, which the added thickness mostly repeats.", "note": "This is one small glass. Its step scatters from glass to glass by 0.6 to 1.2 V, depending on the layer, so only the mean of many is a prediction. A state's shares are as the DFT code divides it among the atoms, and another division would give other shares.", "zero_of_the_shifts": "The blank only adds HfO₂ to HfO₂, which should shift nothing, yet its vacuum step lies 0.26 ± 0.05 V from that of the stack with no layer, for an unknown cause. So the zero of these shifts is unsure by about that much, and those from the blank were mostly more negative than the measured ones.", "threshold_shift_of_all_cells_V": {"mean": -0.588, "standard_error": 0.077, "cells": 123, "mean_from_the_stack_with_no_layer": -0.32}, "r2SCAN": {"vacuum_step_hafnia_less_silica_eV": -2.737, "slab_gap_eV": 1.397, "highest_filled_state_shares": {"O": 0.4, "Si": 0.02, "Hf": 0.0, "V": 0.03, "Ag": 0.55}, "lowest_empty_state_shares": {"O": 0.27, "Si": 0.01, "Hf": 0.03, "V": 0.69, "Ag": 0.01}, "threshold_shift_V": 1.092, "largest_force_left_eV_per_angstrom": 0.094, "dopants": {"Ag": {"effective_coordination_number": 3.67, "oxygen_bond_angstrom": 2.351, "share_of_its_oxygens_on_Si": 0.42, "share_of_its_oxygens_on_Hf": 0.5}, "V": {"effective_coordination_number": 3.84, "oxygen_bond_angstrom": 1.727, "share_of_its_oxygens_on_Si": 0.35, "share_of_its_oxygens_on_Hf": 0.41}}, "Si_O_Si_bridges": 41, "oxygens_on_one_Si": 14, "O_O_bonds": 0}, "structure_from_the_learned_potentials": {"cell_angstrom": [10.5, 10.5, 29.0], "elements": "O Si Si O O Si Si O O Si O O Si O O O O O Si O O O O O O O O O Si O O Si O O O Si Si O O O Si O O O Si O O Si O O Si Si Si O Si O O O O Si O O Si Si Si O Si Si O O O O O O Hf O Hf Hf O O O O Hf Hf O Hf O O O O O O Hf Hf O O Hf Hf O O Hf O O Hf Hf O O O O Hf Hf O O Hf O O Hf O O O O O Hf O O Hf O Hf O Hf O O O O Hf O O O Hf O O O O Hf V V O O O V Ag Ag O O Ag O O O Ag O O O V O", "tags": "01110100000101101000111101010101000000001111011110100011100101011101100111221122212122111222121122112212222111121121112212121211122222121122112111111111111111111111", "positions_angstrom": [[0.079, 10.281, 7.542], [0.387, 5.267, 10.761], [8.028, 6.329, 11.78], [0.852, 4.045, 9.725], [1.404, 2.57, 7.338], [6.964, 3.172, 8.967], [5.028, 10.358, 6.907], [2.867, 2.865, 5.228], [10.083, 4.404, 7.562], [9.795, 4.608, 5.951], [2.537, 8.238, 8.311], [8.443, 1.433, 11.859], [1.362, 2.436, 5.717], [8.073, 6.345, 13.405], [6.498, 5.85, 11.37], [9.0, 10.304, 5.383], [8.17, 7.866, 11.261], [5.268, 10.115, 8.486], [1.043, 3.939, 8.138], [8.203, 4.44, 5.599], [10.448, 2.828, 11.485], [9.264, 5.549, 11.003], [1.407, 8.026, 12.542], [0.774, 9.023, 10.107], [4.459, 1.349, 6.603], [8.074, 2.618, 15.801], [0.972, 0.906, 5.326], [6.444, 7.444, 9.345], [0.024, 10.211, 5.905], [4.141, 9.728, 13.636], [4.045, 9.175, 6.374], [5.898, 5.96, 9.837], [6.815, 3.069, 7.382], [0.403, 8.743, 5.384], [2.076, 5.134, 7.743], [9.358, 0.05, 8.595], [3.682, 5.298, 7.965], [0.218, 3.483, 5.19], [10.279, 6.094, 5.501], [7.656, 1.917, 5.264], [7.471, 8.578, 9.993], [0.018, 1.752, 13.735], [10.058, 9.947, 12.364], [3.55, 1.816, 13.488], [0.621, 7.326, 6.124], [4.307, 5.618, 9.492], [6.624, 4.729, 9.123], [5.622, 0.425, 9.882], [8.637, 9.14, 9.001], [2.228, 7.192, 5.913], [9.382, 0.755, 13.026], [4.264, 2.882, 6.074], [7.805, 0.562, 6.128], [8.265, 0.832, 7.673], [9.261, 2.118, 10.659], [6.064, 1.966, 9.583], [8.408, 3.04, 9.675], [6.435, 10.212, 6.124], [4.238, 3.925, 7.332], [3.212, 0.129, 18.522], [4.31, 6.599, 7.212], [1.072, 6.533, 10.021], [3.308, 7.849, 6.922], [0.93, 9.315, 11.734], [1.117, 7.822, 9.036], [9.933, 0.966, 9.754], [7.058, 3.302, 5.812], [7.813, 1.045, 15.527], [4.751, 8.366, 17.946], [5.545, 3.432, 5.195], [0.199, 7.421, 7.708], [0.931, 4.947, 12.274], [5.626, 7.426, 15.431], [7.748, 8.662, 15.581], [4.16, 3.7, 22.284], [0.279, 3.703, 23.759], [0.434, 8.703, 19.686], [0.138, 5.412, 19.699], [5.576, 5.455, 21.801], [3.046, 5.45, 21.996], [2.72, 0.199, 23.807], [2.253, 1.468, 18.813], [6.824, 1.949, 23.385], [8.252, 3.582, 17.533], [8.298, 5.45, 21.997], [6.825, 8.949, 23.385], [0.569, 4.683, 14.918], [10.013, 0.172, 20.08], [10.201, 4.875, 17.696], [7.97, 7.198, 23.808], [5.529, 3.703, 23.756], [5.573, 1.953, 21.799], [0.464, 2.16, 19.688], [1.575, 8.948, 23.386], [8.265, 0.442, 14.11], [9.608, 3.722, 20.202], [1.575, 5.449, 23.387], [4.162, 7.2, 22.286], [9.756, 2.052, 18.192], [4.705, 2.296, 17.984], [1.575, 1.949, 23.385], [0.279, 0.203, 23.758], [6.856, 7.117, 19.672], [9.412, 3.7, 22.285], [9.411, 7.202, 22.285], [0.278, 7.204, 23.761], [0.324, 1.954, 21.801], [7.489, 5.199, 16.646], [6.973, 9.402, 17.957], [8.482, 0.265, 18.56], [3.29, 3.529, 18.501], [3.047, 8.949, 21.997], [7.284, 1.825, 18.143], [7.489, 6.651, 15.296], [7.97, 0.199, 23.807], [1.61, 3.91, 19.633], [5.772, 9.223, 16.327], [4.477, 3.636, 20.208], [2.72, 7.197, 23.809], [3.046, 1.952, 21.995], [4.184, 5.402, 18.281], [8.297, 8.951, 21.996], [3.207, 7.197, 18.347], [2.721, 3.699, 23.81], [0.245, 9.347, 15.351], [9.411, 0.201, 22.283], [4.385, 0.165, 19.742], [5.736, 5.526, 19.718], [7.012, 0.199, 20.068], [4.16, 0.201, 22.284], [5.528, 0.204, 23.757], [0.326, 5.454, 21.802], [8.297, 1.951, 21.995], [5.528, 7.203, 23.76], [5.92, 8.863, 19.634], [0.325, 8.953, 21.801], [4.288, 7.243, 20.168], [9.662, 7.169, 20.177], [6.826, 5.449, 23.386], [5.576, 8.953, 21.802], [2.26, 9.291, 18.849], [8.786, 0.196, 16.546], [7.971, 3.699, 23.809], [5.912, 2.011, 19.574], [1.044, 5.071, 16.455], [3.618, 0.424, 12.573], [2.014, 0.028, 11.979], [9.029, 3.905, 13.336], [2.156, 3.836, 16.824], [9.492, 8.804, 16.239], [2.098, 0.064, 15.27], [0.084, 6.817, 13.765], [9.531, 7.086, 15.967], [2.004, 6.523, 16.708], [4.29, 1.911, 15.574], [9.832, 9.012, 18.048], [6.262, 0.588, 15.693], [3.733, 10.463, 16.987], [2.924, 7.877, 14.159], [6.732, 9.924, 10.505], [6.908, 3.976, 19.216], [1.536, 6.917, 19.452], [0.026, 3.5, 13.13], [4.49, 0.548, 11.018]]}, "structure_after_r2SCAN": {"cell_angstrom": [10.5, 10.5, 29.0], "elements": "O Si Si O O Si Si O O Si O O Si O O O O O Si O O O O O O O O O Si O O Si O O O Si Si O O O Si O O O Si O O Si O O Si Si Si O Si O O O O Si O O Si Si Si O Si Si O O O O O O Hf O Hf Hf O O O O Hf Hf O Hf O O O O O O Hf Hf O O Hf Hf O O Hf O O Hf Hf O O O O Hf Hf O O Hf O O Hf O O O O O Hf O O Hf O Hf O Hf O O O O Hf O O O Hf O O O O Hf V V O O O V Ag Ag O O Ag O O O Ag O O O V O", "tags": "01110100000101101000111101010101000000001111011110100011100101011101100111221122212122111222121122112212222111121121112212121211122222121122112111111111111111111111", "positions_angstrom": [[0.079, 10.281, 7.542], [0.294, 5.238, 10.725], [7.958, 6.282, 11.711], [0.818, 4.023, 9.724], [1.404, 2.57, 7.338], [6.94, 3.143, 8.967], [5.028, 10.358, 6.907], [2.867, 2.865, 5.228], [10.083, 4.404, 7.562], [9.795, 4.608, 5.951], [2.537, 8.238, 8.311], [8.37, 1.29, 11.734], [1.362, 2.436, 5.717], [7.997, 6.203, 13.333], [6.402, 5.859, 11.352], [9.0, 10.304, 5.383], [8.131, 7.837, 11.268], [5.268, 10.115, 8.486], [1.043, 3.939, 8.138], [8.203, 4.44, 5.599], [10.433, 2.712, 11.466], [9.156, 5.521, 10.87], [1.518, 8.072, 12.631], [0.819, 8.989, 10.132], [4.459, 1.349, 6.603], [7.719, 2.207, 15.6], [0.972, 0.906, 5.326], [6.462, 7.418, 9.309], [0.024, 10.211, 5.905], [4.028, 9.655, 13.728], [4.045, 9.175, 6.374], [5.868, 5.954, 9.803], [6.815, 3.069, 7.382], [0.403, 8.743, 5.384], [2.076, 5.134, 7.743], [9.358, 0.05, 8.595], [3.682, 5.298, 7.965], [0.218, 3.483, 5.19], [10.279, 6.094, 5.501], [7.656, 1.917, 5.264], [7.474, 8.555, 9.976], [-0.328, 1.683, 13.743], [10.06, 9.849, 12.352], [3.625, 1.794, 13.406], [0.621, 7.326, 6.124], [4.277, 5.625, 9.492], [6.589, 4.695, 9.143], [5.618, 0.393, 9.888], [8.655, 9.133, 9.014], [2.228, 7.192, 5.913], [9.213, 0.592, 12.95], [4.264, 2.882, 6.074], [7.805, 0.562, 6.128], [8.265, 0.832, 7.673], [9.239, 2.052, 10.62], [6.033, 1.942, 9.594], [8.391, 2.998, 9.661], [6.435, 10.212, 6.124], [4.238, 3.925, 7.332], [2.736, -0.325, 18.277], [4.31, 6.599, 7.212], [1.032, 6.513, 10.04], [3.308, 7.849, 6.922], [0.976, 9.302, 11.742], [1.121, 7.798, 9.036], [9.984, 0.947, 9.729], [7.058, 3.302, 5.812], [7.462, 0.639, 15.294], [4.289, 7.874, 17.65], [5.545, 3.432, 5.195], [0.199, 7.421, 7.708], [0.707, 4.904, 12.273], [5.13, 7.06, 15.017], [7.243, 8.252, 15.381], [3.693, 3.239, 22.066], [-0.189, 3.242, 23.541], [-0.047, 8.247, 19.477], [-0.325, 4.963, 19.499], [5.108, 4.994, 21.583], [2.579, 4.988, 21.778], [2.253, -0.263, 23.589], [1.784, 1.01, 18.584], [6.357, 1.488, 23.167], [7.771, 3.179, 17.314], [7.83, 4.989, 21.779], [6.358, 8.487, 23.167], [0.095, 4.456, 14.742], [9.533, -0.27, 19.888], [9.684, 4.435, 17.521], [7.502, 6.737, 23.59], [5.062, 3.242, 23.538], [5.106, 1.492, 21.581], [-0.004, 1.695, 19.469], [1.108, 8.486, 23.168], [8.016, 0.1, 13.887], [9.151, 3.268, 20.001], [1.107, 4.988, 23.169], [3.694, 6.739, 22.068], [9.278, 1.606, 18.001], [4.228, 1.845, 17.785], [1.107, 1.488, 23.167], [-0.188, -0.259, 23.54], [6.365, 6.683, 19.413], [8.945, 3.239, 22.067], [8.944, 6.74, 22.067], [-0.189, 6.743, 23.543], [-0.143, 1.492, 21.583], [6.936, 4.747, 16.408], [6.42, 9.063, 17.694], [8.0, -0.151, 18.343], [2.804, 3.09, 18.274], [2.58, 8.488, 21.779], [6.806, 1.418, 17.919], [7.041, 6.249, 15.088], [7.503, -0.263, 23.589], [1.142, 3.452, 19.415], [5.237, 8.88, 15.998], [3.991, 3.179, 19.991], [2.252, 6.735, 23.591], [2.579, 1.49, 21.778], [3.696, 4.952, 18.067], [7.829, 8.489, 21.778], [2.734, 6.769, 18.152], [2.253, 3.238, 23.592], [-0.226, 8.723, 15.187], [8.943, -0.261, 22.065], [3.89, -0.316, 19.514], [5.254, 5.088, 19.487], [6.538, -0.239, 19.857], [3.693, -0.261, 22.066], [5.061, -0.257, 23.539], [-0.142, 4.993, 21.584], [7.83, 1.49, 21.777], [5.061, 6.742, 23.542], [5.432, 8.433, 19.354], [-0.142, 8.492, 21.583], [3.817, 6.802, 19.951], [9.184, 6.711, 19.968], [6.358, 4.988, 23.168], [5.108, 8.492, 21.584], [1.78, 8.838, 18.6], [8.375, -0.238, 16.344], [7.503, 3.238, 23.591], [5.447, 1.577, 19.355], [0.536, 4.697, 16.311], [3.615, 0.366, 12.592], [1.992, 0.068, 11.992], [8.684, 3.753, 13.047], [1.63, 3.444, 16.633], [8.964, 8.349, 16.093], [1.881, -1.046, 14.92], [-0.086, 6.798, 13.534], [8.928, 6.627, 16.001], [1.468, 6.121, 16.601], [4.031, 1.691, 15.534], [9.307, 8.588, 17.898], [5.914, 0.2, 15.446], [3.309, 10.026, 16.761], [3.342, 7.304, 13.648], [6.727, 9.887, 10.497], [6.434, 3.544, 19.037], [1.069, 6.475, 19.295], [-0.287, 3.404, 13.076], [4.495, 0.438, 11.044]]}, "run_times": ["melt and quench of 2 cells with the learned potential PET-MAD, 64 runs (164 atoms): 2,254 to 5,257 s each on 4 vCPUs (AMD EPYC, Intel Xeon).", "r²SCAN relaxation, 126 runs (164 atoms): 85 to 1,202 s each on 16 vCPUs (AMD EPYC, Intel Xeon).", "HSE06 single point, 4 runs (164 atoms): 884 to 1,703 s each on 16 vCPUs (Intel Xeon)."]}